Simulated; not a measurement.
{"formula": "PdSn2", "space_group": "I4_1/acd", "property": "relaxed structure and ground state", "method": {"name": "rev-vdW-DF2", "program": "VASP 6.6.1", "in_general": "The crystal is relaxed with density functional theory in VASP, a plane-wave PAW code, using rev-vdW-DF2, a nonlocal van der Waals functional, with spin. DFT starts from a learned potential's guess (PET-MAD or PET-OMat) where that lies near the starting structure, and from the starting structure too where the guess goes far. A few collinear magnetic orders are tried wherever a moment survives, and the relaxation keeps the starting symmetry unless such an order lowers it. All this is at 0 K, for perfectly ordered crystals, without zero-point energy, spin–orbit coupling or a Hubbard U. VASP gives the energies, forces and stresses, and our own optimiser moves the atoms and the cell, with the stress corrected for the finite cutoff."}, "structure": {"origin_choice": 2, "cell": {"a": 6.554, "c": 24.701}, "sites": [["Pd", "16d", 0, 0.25, 0.317], ["Sn", "16e", 0.2476, 0, 0.25], ["Sn", "16f", 0.1581, 0.4081, 0.125]], "relaxed_in": "rev-vdW-DF2", "starting_structure": "a measured one from the Crystallography Open Database", "before_relaxation": {"space_group": "I4_1/acd", "origin_choice": 2, "cell": {"a": 6.491, "c": 24.353}, "sites": [["Pd", "16d", 0, 0.25, 0.3167], ["Sn", "16e", 0.2474, 0, 0.25], ["Sn", "16f", 0.1578, 0.4078, 0.125]]}}, "values": {"volume_Å3_per_atom": 22.11, "density_g_per_cm3": 8.61, "formation_energy_eV_per_atom": -0.393, "band_gap_eV": 0.0, "magnetic_order": "none"}, "measured": ["Measured at an unlisted temperature: a = 6.491 Å and c = 24.353 Å (Solid State Sciences 6, 147, 2004; COD 1536200). The relaxed volume is 3.4% larger. In the measured cell, the relaxed fractional coordinates put every atom within 0.01 Å of its measured place."], "notes_on_the_results": {"notes": ["Relaxed PdSn₂: space group I4_1/acd, 24 atoms in the primitive cell, 22.11 Å³ per atom, 8.61 g/cm³", "Neighbours: Pd has 8 Sn (2 at 2.84, 4 at 2.85 and 2 at 2.86 Å) and 1 Pd at 2.87 Å. Sn1 has 4 Pd (2 at 2.84 and 2 at 2.86 Å) and 6 Sn (2 at 3.21 and 4 at 3.28 Å). Sn2 has 4 Pd at 2.85 Å and 3 Sn (1 at 2.93 and 2 at 3.21 Å).", "Formation energy: −0.393 eV per atom, from fcc Pd (space group Fm-3m, ferromagnetic in rev-vdW-DF2, unlike the real metal) and grey Sn (space group Fd-3m).", "Magnetism: no moments. No lower state came from starting with parallel spins.", "Band gap (rev-vdW-DF2): none, so it is a metal. The density of states at the Fermi level, averaged over about 0.1 eV, is 0.39 per eV per atom."]}, "run_times": {"this_calculation": ["The learned potential PET-MAD, first guess at the structure, which DFT may not use (24 atoms): 11 s on 4 vCPUs (AMD EPYC).", "VASP, rev-vdW-DF2 single point, 4 runs (24 atoms): from 2.7 min (9 k-points, spin-polarised, light settings) to 6.0 min (100 k-points) on 32 vCPUs, summing to 18 min.", "The learned potential PET-OMat, finite-difference Hessian to precondition DFT's relaxation (24 atoms): 7 s on 4 vCPUs (Intel Xeon).", "VASP, rev-vdW-DF2 relaxation (24 atoms, 75 k-points, 4 steps): 19 min on 32 vCPUs (AMD EPYC).", "VASP, rev-vdW-DF2 single point with band energies (24 atoms, 100 k-points, bands at 49 k-points): 21 min on 32 vCPUs (AMD EPYC).", "Together these used 31 vCPU-hours."]}}